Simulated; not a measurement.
{"formula": "CsCdTiCl6", "space_group": "C2", "property": "magnetic ground state among collinear orders", "method": {"name": "r²SCAN+U+rVV10 (U = 1.4 eV on Ti)", "program": "dft", "known_error": "On oxides and halides with a U in our tests, it told rightly whether a magnet has a net moment or is an antiferromagnet in 158 of 184, missed measured ordered moments by 0.3 μB on average, and gave an order to 10 of 11 that really have none. Its competing phases and elements may have used any of our builds. Put on one zero, their energies agreed within 0.13 meV per atom in nine of ten, but about one magnetic run in fifty ended in another state."}, "notes": ["The moments are spins alone, and a site's is that within a sphere whose radius is about 0.4 of its atom's shortest bond.", "In our tests on five chlorides and bromides, the gap in r²SCAN with a U was up to 1.5 eV too narrow.", "A U can give moments to a compound with one d electron that really has none, as it does the metal SrVO₃, and VO₂, whose ions really pair.", "With a U, an order of the d orbitals can distort a crystal far more than it really does."], "caution": "Some of these results are doubtful; see the notes after them.", "values": {"magnetic_order": "antiferromagnetic", "kind_of_order_is_decided_in_this_method": false, "net_moment_μB_per_formula_unit": 0.0, "site_moments_μB": {"Ti": [0.84, -0.84]}, "list_of_orders": [{"order": "the ground state's order (spins opposed in half of the Ti–Ti pairs at 6.59 Å, all at 6.64 Å and all at 7.64 Å)", "energy_meV_per_magnetic_atom": -0.3}, {"order": "spins opposed in half of the Ti–Ti pairs at 6.59 Å, all at 6.64 Å and none at 7.64 Å", "energy_meV_per_magnetic_atom": -0.3}, {"order": "parallel spins", "energy_meV_per_magnetic_atom": 0}, {"order": "spins opposed in none of the Ti–Ti pairs at 6.59 Å, none at 6.64 Å and all at 7.64 Å", "energy_meV_per_magnetic_atom": 0.0}, {"order": "spins opposed in all of the Ti–Ti pairs at 6.59 Å, none at 6.64 Å and all at 7.64 Å", "energy_meV_per_magnetic_atom": 0.2}]}, "structure": {"cell": {"a": 6.637, "b": 11.388, "c": 7.641, "beta": 90.55}, "sites": [["Cs", "2a", 0, 0, 0], ["Cd", "2b", 0, 0.3288, 0.5], ["Ti", "2b", 0, 0.6671, 0.5], ["Cl", "4c", 0.1323, 0.5092, 0.684], ["Cl", "4c", 0.1704, 0.81, 0.6857], ["Cl", "4c", 0.2052, 0.1819, 0.6922]], "relaxed_in": "r²SCAN+U+rVV10 (U = 1.4 eV on Ti)", "starting_structure": "a calculated one from the Alexandria database"}, "ground_state": {"method": "r²SCAN+U+rVV10", "program": "dft", "energy_above_hull_meV_per_atom": 47}, "notes_on_the_results": {"notes": ["By their coarse meshes of k-points, the list's energies can be several meV off.", "The lowest orders that were compared lie within 1 meV per magnetic atom of each other, so in this method the crystal would order only below about 10 K, if at all, unless other pairs of spins couple more strongly.", "The crystal's relaxation began in space group P312 with 9 atoms in the primitive cell, and didn't keep that symmetry.", "The magnetic order is undecided, since the lowest states are too close to rank with confidence. One of them has a net moment of 1.0 μB per formula unit, and the values are for another. Spins are opposed in half of the Ti–Ti pairs at 6.59 Å and in all at 6.64 Å. The spins form alternating (1 1 −1) layers, 4.6 Å apart. With its spins parallel, the net moment is 1.00 μB per formula unit, which counts the spin outside the spheres too.", "This is the lowest state found from seven collinear starts. The list's distances and energies, per Ti, are from rougher runs with fewer k-points, on the structure relaxed from parallel spins. With the full k-points, and relaxed only where that promised a gain, this state lies 0.3 meV per Ti below parallel spins. Relaxing this order promised next to no gain, so its structure is the one to which the parallel start relaxed. The gap depends on the order: in r²SCAN+U+rVV10 and on the same k-points, another state, with a net moment of 1.0 μB per formula unit, has a gap that is 0.12 eV narrower. The list leaves out further states, from +0.2 up.", "The electrons with a U may settle in several states, and this is the lowest that a search found in this cell. The orbitals with a U have less symmetry than the starting structure, and the atoms were free to follow."]}}